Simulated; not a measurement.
{"title": "The residual resistivity of Ni2Si (δ phase) with Si on sites of Ni, 3.1 for each 100 of all its sites, which is 5% of its Ni sites", "composition, at.%": {"Si": 36.5, "Ni": 63.5}, "the perfect crystal": "Ni2Si (δ phase), Pnma (62)", "series": ["The residual resistivity of Ni2Si (δ phase) with Si on sites of Ni", "The residual resistivity of Ni2Si (δ phase) with defects, about 3 for each 100 of all the crystal's sites", "The residual resistivity of silicides with Si on sites of the other element, about 3 for each 100 of all the crystal's sites"], "method": "The Kubo–Greenwood formula, summed by our own script on the levels and velocities of plane-wave PAW DFT in VASP 6.6.1, in r²SCAN, PBEsol and LDA, all on structures that PBEsol relaxed at 400 eV on 2×2×2 k-points. Each method has one self-consistent run on each cell, on 8 other inequivalent k-points, at 400 eV, with a Gaussian smearing of 0.1 eV and the PBE PAW datasets Si and Ni. These cells have no spin, since PBEsol, begun with parallel moments, had kept none over 0.15 μB by the end of its relaxation, though its iterations can lose weak ones. A periodic cell conducts perfectly by itself, so each one's conductivity, as a mean over directions, was summed with an added scattering rate η of 0.1 to 0.5 eV (a Lorentzian's half width), and fitted to 1/(ρ + aη) + cη. The result is the cells' mean ρ, and the extrapolation is our own. The atoms are at rest, so it leaves out phonons, as well as grain boundaries, surfaces, spin–orbit coupling and localisation beyond the cell.", "structures found by": "Three supercells of different shapes each had 64 Si and 128 Ni sites. In each, 6 random Ni atoms were replaced by Si. Each cell was shaken and relaxed on the learned potential PET-MAD, and PBEsol then relaxed its atoms and its cell. The disorder is frozen in, and wasn't annealed. We didn't calculate whether the crystal would hold so much, or would hold it in this form, so a real film may instead have other defects, clusters or a second phase.", "our tests": "We compared about 680 of our results with about 3 defects for each 100 sites, in PBEsol, with the dilute limit by another method and program, which they needn't match exactly. In hosts with ample carriers, about 530 defects with no spin gave a median of 0.99 times that limit, with four fifths between 0.78 and 1.22 times, and all between 0.3 and 2.5. Another 70 weak scatterers, whose limit is under 5 µΩ·cm, gave 0.8 to 2.3 times, and 34 that were run with spin 0.2 to 1.9. In semimetals and other hosts with few carriers, 46 gave 0.1 to 3.3 times. That leaves out the cases that we call unresolved and ten whose guests lay in another place, and no larger amount was compared. The functionals share these errors, so their spread is no bound on them.", "lab check": "This method narrowly passed its lab check on crystals. r²SCAN (or PBEsol, for three with moments) was off by a factor of 1.32 on average, where our limit for passing is 1.35, against the measured residual resistivities of 21 crystals with 2 to 26% of vacancies or solutes. It gave 0.6 to 1.3 times the measured value, but 3.5 times for one nitride whose perfect crystal is unstable. It put in the right order all ten pairs that differ only in amount, and whose measured values differ by over 20%. None had interstitials or exchanged atoms, and none was of NiAl, TiN, Ru, Mo, Rh or Ir.", "doubts": ["The perfect crystal should give zero, but gives 4.4 µΩ·cm in r²SCAN, 4.8 µΩ·cm in PBEsol and 4.8 µΩ·cm in LDA, as the fit can take low transitions between a crystal's own bands for scattering. This value may be too high by about as much."], "results": {"r²SCAN": {"the residual resistivity, in µΩ·cm": 43.2, "the same from each cell alone, µΩ·cm": [42.1, 43.7, 43.9], "the same from η of 0.2 to 0.6 eV, µΩ·cm": 46.7, "the same for the perfect crystal, which should give zero, µΩ·cm": 4.4, "states at the Fermi level, per eV and atom": 0.43, "the perfect crystal's states there": 0.46}, "PBEsol": {"the residual resistivity, in µΩ·cm": 43.4, "the same from each cell alone, µΩ·cm": [42.6, 43.6, 44.0], "the same from η of 0.2 to 0.6 eV, µΩ·cm": 47.0, "the same for the perfect crystal, which should give zero, µΩ·cm": 4.8, "states at the Fermi level, per eV and atom": 0.45, "the perfect crystal's states there": 0.49}, "LDA": {"the residual resistivity, in µΩ·cm": 42.5, "the same from each cell alone, µΩ·cm": [41.6, 42.8, 43.0], "the same from η of 0.2 to 0.6 eV, µΩ·cm": 46.0, "the same for the perfect crystal, which should give zero, µΩ·cm": 4.8, "states at the Fermi level, per eV and atom": 0.44, "the perfect crystal's states there": 0.49}}, "the methods' range, as % of their mean": 2, "the resistivity over the number of defects for each 100 of all the sites, µΩ·cm": {"r²SCAN": 14, "PBEsol": 14, "LDA": 14}, "each element's rough share of the states at the Fermi level within the atoms' spheres, in r²SCAN, %": {"Si": 8, "Ni": 92}, "the relaxed cells, in PBEsol": {"density, g/cm³": 7.37, "the perfect crystal's density, g/cm³": 7.61, "swelling over the perfect crystal with as many sites, % by volume (unsure by 0.5 points or more)": 1.2, "the largest principal strain of any cell against the perfect crystal, at equal volumes, % (unsure by up to 2 points)": 1.2, "rms move of the atoms from their sites, Å": 0.12, "shortest and typical distance from an atom of the first element to the nearest of the second, Å": {"Si–Si": [2.39, 2.96], "Si–Ni": [2.22, 2.28], "Ni–Ni": [2.44, 2.51]}}, "the first cell": {"vectors, Å": [[-9.71, -3.712, -7.077], [-9.741, 3.719, 7.116], [0.01, 11.156, -7.102]], "atoms, Å": [["Si", -10.74, 0.94, 0.85], ["Si", -3.76, 10.18, -7.87], ["Si", -13.15, 12.07, -4.37], ["Si", -11.28, 2.7, 4.27], ["Si", -10.74, 4.65, 0.84], ["Si", -3.8, 2.87, -0.78], ["Si", -13.12, 4.66, 2.67], ["Si", -1.5, 2.89, -2.84], ["Si", -10.02, 4.63, 5.38], ["Si", -10.74, 8.36, -6.25], ["Si", -13.61, 10.23, -0.83], ["Si", -13.16, 8.36, -4.37], ["Si", -11.13, 10.2, -2.74], ["Si", -15.58, 4.66, 0.79], ["Si", -8.93, 2.79, -0.52], ["Si", -8.31, 0.97, -4.42], ["Si", -6.3, 2.9, -2.94], ["Si", -5.02, 0.93, -1.78], ["Si", -7.62, 0.99, -1.8], ["Si", -5.85, 0.92, 1.02], ["Si", -8.71, 13.9, -0.64], ["Si", -8.23, 12.11, -4.3], ["Si", -6.38, 2.84, 4.38], ["Si", -5.83, 4.66, -6.36], ["Si", -8.85, 6.61, -0.65], ["Si", -8.3, 4.64, -4.43], ["Si", -6.24, 6.53, -2.82], ["Si", -7.57, 4.65, -1.74], ["Si", -5.86, 4.61, 0.77], ["Si", -8.79, -1.02, -7.66], ["Si", -8.29, 4.63, 2.83], ["Si", -16.04, 2.7, -2.78], ["Si", -5.85, 8.41, -6.32], ["Si", -8.73, 10.25, -0.97], ["Si", -8.25, 8.32, -4.31], ["Si", -6.32, 10.2, -2.72], ["Si", -15.65, 4.63, -6.3], ["Si", -8.85, 2.87, -7.77], ["Si", -17.9, 4.55, -4.34], ["Si", -16.0, 6.55, -2.78], ["Si", -9.5, 10.25, 1.79], ["Si", -17.28, 4.63, -1.77], ["Si", -15.64, 8.36, -6.26], ["Si", -8.72, 6.52, -7.86], ["Si", -17.92, 8.46, -4.2], ["Si", -6.28, 6.53, -9.81], ["Si", -10.74, -2.77, -6.08], ["Si", -13.57, 10.22, -7.91], ["Si", -3.48, 12.09, -4.37], ["Si", -11.14, -0.91, -2.69], ["Si", -10.76, 8.32, 0.75], ["Si", -3.89, 6.49, -0.85], ["Si", -3.3, 4.69, -4.39], ["Si", -11.1, 2.82, -9.78], ["Si", -10.69, 0.92, -6.25], ["Si", -13.63, 2.79, -0.84], ["Si", -13.14, 0.93, -4.34], ["Si", -11.11, 2.8, -2.72], ["Si", -10.74, 12.17, 0.76], ["Si", -13.58, 6.5, -7.91], ["Si", -3.4, 8.38, -4.38], ["Si", -11.17, 6.51, -9.8], ["Si", -10.73, 4.65, -6.25], ["Si", -13.63, 6.49, -0.85], ["Si", -13.16, 4.64, -4.37], ["Si", -11.1, 6.5, -2.73], ["Si", -15.51, 0.93, 0.8], ["Si", -8.75, 10.14, -7.77], ["Si", -8.27, 8.41, -11.33], ["Si", -6.34, -1.0, -2.85], ["Ni", -9.96, 12.12, -1.46], ["Ni", -14.38, 2.81, 1.48], ["Ni", -12.39, 12.04, -2.08], ["Ni", -11.97, 2.77, 2.04], ["Ni", -10.53, 12.04, -3.96], ["Ni", -3.99, -0.91, -3.13], ["Ni", -13.02, 0.94, 0.41], ["Ni", -1.44, 10.39, -7.57], ["Ni", -4.63, 2.79, -5.67], ["Ni", -2.65, 0.95, -2.01], ["Ni", -11.96, 6.53, 2.02], ["Ni", -10.64, 4.66, 3.19], ["Ni", -3.96, 2.79, -3.16], ["Ni", -13.04, 4.64, 0.36], ["Ni", -1.47, 2.7, -0.43], ["Ni", -9.97, 8.39, -1.5], ["Ni", -14.36, 10.2, -5.63], ["Ni", -12.38, 8.34, -2.11], ["Ni", -11.94, 10.21, -5.01], ["Ni", -10.53, 8.35, -3.96], ["Ni", -13.75, 10.21, -3.14], ["Ni", -12.99, 8.35, -6.67], ["Ni", -11.33, 10.23, -0.45], ["Ni", -9.52, 2.81, -5.5], ["Ni", -7.06, 2.81, -5.08], ["Ni", -5.64, 0.94, -3.99], ["Ni", -8.71, 2.8, -3.0], ["Ni", -8.17, 0.96, -6.7], ["Ni", -6.27, 2.58, -0.53], ["Ni", -14.8, 8.36, -8.51], ["Ni", -9.55, 2.8, 1.67], ["Ni", -7.53, 12.09, -1.99], ["Ni", -7.07, 2.81, 2.01], ["Ni", -5.76, 12.1, -3.83], ["Ni", -8.92, 2.8, 4.1], ["Ni", -8.13, 0.91, 0.45], ["Ni", -16.15, 10.23, -7.48], ["Ni", -5.2, 4.61, -1.61], ["Ni", -9.51, 6.5, -5.55], ["Ni", -7.05, 6.49, -5.03], ["Ni", -5.54, 4.7, -4.13], ["Ni", -8.74, 6.38, -3.04], ["Ni", -8.12, 4.69, -6.68], ["Ni", -6.48, 6.46, -0.48], ["Ni", -14.83, 0.91, -1.5], ["Ni", -9.54, 6.53, 1.6], ["Ni", -17.37, 0.93, -1.84], ["Ni", -7.07, 6.43, 2.04], ["Ni", -15.4, 0.89, -3.98], ["Ni", -8.79, 6.55, 4.09], ["Ni", -8.19, 4.69, 0.47], ["Ni", -16.19, 2.79, -0.43], ["Ni", -5.09, 8.36, -1.48], ["Ni", -9.52, 10.22, -5.59], ["Ni", -7.51, 8.33, -2.02], ["Ni", -7.05, 10.22, -5.07], ["Ni", -5.67, 8.39, -3.99], ["Ni", -8.83, 10.21, -3.2], ["Ni", -8.12, 8.33, -6.6], ["Ni", -6.48, 10.22, -0.41], ["Ni", -14.92, 4.64, -1.57], ["Ni", -16.86, 6.52, -5.01], ["Ni", -15.44, 4.63, -4.02], ["Ni", -8.72, 2.71, -10.16], ["Ni", -8.31, 8.53, 0.45], ["Ni", -6.47, 2.79, -7.57], ["Ni", -14.8, 8.38, -1.49], ["Ni", -9.49, 6.52, -12.64], ["Ni", -7.49, 4.66, -9.11], ["Ni", -16.79, 10.24, -4.99], ["Ni", -15.43, 8.4, -3.96], ["Ni", -8.89, 6.55, -10.16], ["Ni", -17.99, 8.23, -6.56], ["Ni", -6.42, 6.55, -7.51], ["Ni", -9.95, 8.36, -8.51], ["Ni", -4.63, 2.8, 1.45], ["Ni", -12.38, 8.39, -9.15], ["Ni", -11.93, -0.93, -4.98], ["Ni", -10.55, 8.39, -10.94], ["Ni", -13.78, -0.93, -3.11], ["Ni", -3.27, 0.95, 0.42], ["Ni", -11.3, 10.24, -7.48], ["Ni", -9.88, 0.91, -8.59], ["Ni", -4.61, 6.55, -5.65], ["Ni", -2.65, 4.69, -2.04], ["Ni", -2.1, 6.55, -5.11], ["Ni", -10.53, 8.44, 3.11], ["Ni", -3.96, 6.52, -3.18], ["Ni", -13.03, 8.37, 0.39], ["Ni", -11.29, 2.79, -7.47], ["Ni", -9.92, 0.93, -1.45], ["Ni", -14.38, 2.79, -5.66], ["Ni", -12.38, 0.95, -2.07], ["Ni", -11.95, 2.8, -4.99], ["Ni", -10.56, 0.94, -3.93], ["Ni", -13.77, 2.78, -3.15], ["Ni", -12.95, 0.97, -6.64], ["Ni", -11.34, 2.8, -0.4], ["Ni", -9.95, 4.69, -8.57], ["Ni", -4.6, 10.22, -5.65], ["Ni", -12.37, 4.65, -9.16], ["Ni", -2.2, 10.24, -5.03], ["Ni", -10.51, 4.66, -11.06], ["Ni", -4.03, 10.23, -3.14], ["Ni", -3.22, 8.34, -6.69], ["Ni", -11.33, 6.5, -7.48], ["Ni", -9.89, 4.65, -1.48], ["Ni", -14.38, 6.5, -5.64], ["Ni", -12.39, 4.64, -2.1], ["Ni", -11.94, 6.5, -5.0], ["Ni", -10.55, 4.65, -3.94], ["Ni", -13.76, 6.49, -3.15], ["Ni", -13.0, 4.64, -6.68], ["Ni", -11.34, 6.46, -0.44], ["Ni", -5.06, 8.41, -8.59], ["Ni", -9.51, -0.94, -5.47], ["Ni", -7.5, 8.39, -9.08], ["Ni", -7.07, -0.88, -5.04], ["Ni", -15.41, 12.06, -3.98], ["Ni", -8.78, -0.8, -3.02], ["Ni", -17.77, 0.9, 0.64], ["Ni", -6.31, 10.4, -7.61]]}, "run_times": ["relaxations with the learned potential PET-MAD, and not DFT, 4 runs (192 atoms): 65 to 111 s each on 4 vCPUs (AMD EPYC).", "PBEsol test for moments, in VASP, 4 runs (192 atoms): 940 to 2,143 s each on 32 vCPUs (AMD EPYC, Intel Xeon).", "PBEsol relaxation, in VASP, 5 runs (192 atoms): 852 to 4,377 s each on 32 vCPUs (AMD EPYC).", "r²SCAN single point with optical matrix elements, in VASP, 6 runs (192 atoms): 1,914 to 3,001 s each on 32 vCPUs (AMD EPYC, Intel Xeon).", "PBEsol single point with optical matrix elements, in VASP, 6 runs (192 atoms): 1,201 to 3,642 s each on 32 vCPUs (AMD EPYC, Intel Xeon).", "LDA single point with optical matrix elements, in VASP, 6 runs (192 atoms): 1,294 to 4,089 s each on 32 vCPUs (AMD EPYC, Intel Xeon)."]}